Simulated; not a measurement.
{"formula": "Rb4La3CeO8", "space_group": "R-3m", "property": "refractive index and optical absorption", "method": {"name": "r²SCAN+U by independent particles, moved to HSE06's gap, without excitons, local fields, phonons or spin–orbit coupling", "program": "dft", "known_error": "We have no test on magnets, and in our tests on 54 other crystals with direct gaps over 1.2 eV, it missed the refractive index measured below the gap by 3% on average."}, "notes": ["Spin–orbit coupling, which is left out, splits a partly filled f shell, and may change the gap and this spectrum markedly.", "The onsets share the error of HSE06's gap. We have no test on such magnets, and in our tests on 44 magnetic insulators of 3d metals HSE06 missed the measured gap by 0.7 eV on average.", "The remaining notes are on the crystal's structure and ground state.", "In our tests on UO₂, CeO₂ and CeF₃, the gap in r²SCAN+U was about 1 to 3 eV too narrow (against the measured gaps in Chen and Kaltsoyannis, J. Phys. Chem. C 126, 11426, 2022; Lukens et al., Chemical Science, 2023; and Itoh et al., Journal of Luminescence, 2009).", "r²SCAN+U can choose the wrong magnetic order, or give one to a crystal that really has none."], "caution": "The crystal's structure or ground state is in some doubt; see the notes after the results.", "structure": {"cell": {"a": 7.449, "c": 19.599}, "sites": [["Rb", "3a", 0, 0, 0], ["Rb", "9e", 0.5, 0, 0], ["La", "9d", 0.5, 0, 0.5], ["Ce", "3b", 0, 0, 0.5], ["O", "6c", 0, 0, 0.2274], ["O", "18h", 0.1652, 0.8348, 0.5607]], "relaxed_in": "r²SCAN+U (U = 1 eV on Ce)", "starting_structure": "a calculated one from the Alexandria database"}, "values": {"refractive_index_at_long_wavelengths": 1.83, "electronic_permittivity": 3.36, "refractive_index_at_589_nm": 1.87, "refractive_index_at_589_nm_by_polarisation": {"across c": 1.89, "along c": 1.82}, "birefringence_at_long_wavelengths": 0.076, "birefringence_at_589_nm": 0.079, "abbe_number": null, "onset_of_direct_absorption_at_1_per_μm_eV": 3.58, "onset_above_band_gap_eV": 1.12, "onset_of_direct_absorption_at_10_per_μm_eV": 5.96, "direct_absorption_at_589_nm_per_μm": 0, "efficiency_of_an_ideal_solar_cell_0.5_μm_thick_by_direct_absorption_percent": 4.7}, "ground_state": {"method": "r²SCAN+U", "program": "dft", "energy_above_hull_meV_per_atom": 0, "magnetic_order": "ferromagnetic", "kind_of_order_is_decided_in_this_method": false}, "notes_on_the_results": {"notes": ["Every transition is moved up by 1.42 eV, which makes the least direct gap 2.47 eV, as in HSE06. That is also its band gap. The calculated cell is nearly 4 copies of a smaller one, whose bands it folds together, so the least direct gap here may be an indirect gap of that smaller cell.", "The transition across r²SCAN+U's least direct gap, at Γ in this cell's folded zone, is weak: its Kane energy 2|p|²/m is 0.05 eV, as a mean over polarisations (0.04 across c and 0.07 along c). That is summed over the 3 transitions within about 0.03 eV of the lowest. The first transition at that point whose mean Kane energy is 1 eV or more lies 2.87 eV higher.", "Direct absorption that is under 1 per μm, but can still matter in a thick piece, begins at the least direct gap of 2.47 eV.", "Some polarisation reaches 1 per μm at 3.12 eV, and at 3.67 eV all of them do, a spread of 0.55 eV. By axis, it is first reached at 3.67 eV across c and 3.12 eV along c. In between, the strongest absorption falls back to 1.0 per μm, at 3.38 eV.", "Up to 9 eV, the mean ε₂, smoothed by 0.1 eV, has peaks of 0.13 at 3.9 eV and 4.1 at 8.0 eV.", "The mean index rises by 0.0333 from 656 to 486 nm, for an Abbe number of 26.1, which doesn't count, since the crystal absorbs at or near those wavelengths.", "Sunlight (AM1.5G) offers 6.6 mA/cm² above the band gap of 2.47 eV, of which a film 500 nm thick on a mirror, with no reflection at its front, absorbs 2.4. With only the radiative loss of a perfect absorber with that gap, a film's efficiency would be 4.7%. That is as uncertain as the absorption near the edge.", "The shift exceeds the gap that it corrects, so the strength of the absorption near the edge is uncertain. Where that absorption is strong, the index is uncertain too, even at long wavelengths. In a magnet one shift for all transitions is crude, and those within an ion's own shell, which colour many such crystals, are missing. r²SCAN+U misplaces the f levels of La and Ce, so the transitions from or to them are unreliable.", "The remaining notes are on the crystal's structure and ground state.", "The magnetic order is undecided, since the lowest states are too close to rank with confidence. The spins lie 7.4 Å or more apart and hardly couple, so they would be paramagnetic at all but the lowest temperatures."]}, "run_times": {"this_property": ["HSE06 single point with band energies (16 atoms, 3×3×3 k-mesh, bands at 3 k-points, spin-polarised): 2.5 min on 16 vCPUs (Intel Xeon).", "r²SCAN+U single point with independent-particle optics, 2 runs (16 atoms, 128 k-points, spin-polarised): 33 s (1 k-point for the optics, 71 empty bands) and 4.9 min (109 empty bands, k·p interpolation between the k-points) on 16 vCPUs.", "Together these used 2.1 vCPU-hours."]}}